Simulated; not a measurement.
{"material": "amorphous Zn₇₂Al₂₈ oxide", "family": "amorphous oxide semiconductors", "design": {"base": "Zn", "second": "Al", "second_percent": 28, "third": null, "third_percent": 0, "fourth": null, "fourth_percent": 0}, "nominal_atomic_percent": {"Al": 13.08, "O": 53.27, "Zn": 33.64}, "method": "The learned potential PET-MAD-S 1.6 cooled 6 melts of about 100 atoms (starting temperature 3000 to 3400 K) at 67 to 74 K/ps, with its pressure corrected to DFT's, to 45% of their starting temperature, and then to 300 K in a few ps. r²SCAN+rVV10 then relaxed each glass's atoms and volume at 0 K. Springs kept the hot anions from pairing. So fast a quench leaves more disorder than a real glass has, and the composition may really crystallise or unmix. VASP then calculated the cells in r²SCAN+rVV10 at one k-point, without spin. A cell counts as relaxed if no force is over 0.15 eV/Å. A learned potential proposes how the ions follow a strain or a field, and directions in which it slides are pinned. That can leave one cell's modulus a fifth too high. The moduli are Voigt's averages, an upper bound. Neighbours are counted within 1.32 times the cation's usual distance to its three nearest anions, and their means are over the cations. The mean bond length averages each kind of bond's median. The formation energy is from the elements' crystals and molecules, whose runs had their own cutoff and k-meshes, with no correction. The electrons' responses are plain r²SCAN's. ε∞ is from our DFT code, by perturbation theory on a 3×3×3 mesh, with the cells as VASP had relaxed them. The ions' part of κ is VASP's, with Born charges from a finite field at one k-point. The spectrum is VASP's, of independent electrons on a 3×3×3 mesh, with the empty bands raised by HSE06's shift. Tauc's line is fitted where α is 30,000 to 200,000 per cm, and no gap is given where it ends well below the cells' lowest transitions. The index is at 633 nm, from our DFT code's ε∞, with that spectrum's dispersion.", "check_against_measurements": {"summary": "Against measurements on dense films and bulk glasses of oxides and oxynitrides, this method's mean error, and its root-mean-square error in a change, were: density 1% low and 5% (45 cases); Young's modulus 18% low and 21% (29 cases); index 1% high and 3% (34 cases); dielectric constant κ 3% low and 37% (76 cases); Tauc gap 13% low and 23% (31 cases, and 1 with no value). Over amorphous materials of all sorts, they were 1% high and 2% for 50 bond lengths, and 1% high and 13% for 53 coordination numbers. No formation energy or thermal conductivity was compared. Those cases had ε∞ from VASP's finite field at one k-point, so the index and κ with our DFT code's ε∞ haven't been compared with measurements.", "properties": {"density": {"bar": "met", "least_change_taken_as_resolved": "12%"}, "Young's modulus": {"bar": "missed, with an error in a change of 21% (23% among films), against a bar of 11% and 64% for predicting no change", "least_change_taken_as_resolved": "26%"}, "refractive index": {"bar": "missed, with an error in a change of 4.1% among films, against a bar of 3.5% and 19% for predicting no change", "least_change_taken_as_resolved": "7%"}, "dielectric constant κ": {"bar": "missed, with an error in a change of 37% (45% among films), against a bar of 15% and 90% for predicting no change", "least_change_taken_as_resolved": "57%"}, "mean bond length": {"bar": "missed, with an error in a change of 2.7% among films, against a bar of 2% and 22% for predicting no change", "least_change_taken_as_resolved": "4%"}, "mean coordination number": {"bar": "missed, with an error in a change of 13% (15% among films), against a bar of 10% and 69% for predicting no change", "least_change_taken_as_resolved": "17%"}}}, "density_g_per_cm3": {"mean": 4.706, "standard_error": 0.066, "cells": 6}, "youngs_modulus_gpa": {"mean": 91.495, "standard_error": 4.337, "cells": 6}, "refractive_index": {"mean": 1.906, "standard_error": 0.012, "cells": 4}, "static_dielectric_constant": {"mean": 10.896, "standard_error": 0.374, "cells": 4}, "mean_coordination": {"mean": 4.121, "standard_error": 0.032, "cells": 6}, "mean_bond_length_angstrom": {"mean": 1.92, "standard_error": 0.003, "cells": 6}, "formation_energy_ev_per_atom": {"mean": -2.072, "standard_error": 0.015, "cells": 6}, "reuss_lower_bound_on_youngs_modulus_gpa": 78.532, "neighbours": {"Al": {"O": {"number": 4.141, "median_distance_angstrom": 1.772}}, "O": {"Al": {"number": 1.013, "median_distance_angstrom": 1.772}, "Zn": {"number": 2.605, "median_distance_angstrom": 1.978}}, "Zn": {"O": {"number": 4.114, "median_distance_angstrom": 1.978}}}, "notes_on_the_results": {"remarks": ["HSE06's highest filled and lowest empty levels at Γ, which may be a defect's, lie 3.01, 3.13, 3.23, 3.09 eV apart in the cells. It puts the six levels on each side of the gap 1.30 eV further apart, on average, than r²SCAN does.", "No Tauc gap is given, since the fitted line ends below the cells' lowest transitions.", "The cells' own indices are 1.926, 1.883, 1.925, 1.890, and those cells' mean density is 4.648 g/cm³."]}, "run_times": ["melt and quench on the learned potential PET-MAD-S 1.6, 6 runs (96 to 105 atoms): 1,821 to 3,341 s each on 16 vCPUs (AMD EPYC, Intel Xeon).", "r²SCAN response to a field in our DFT code, 4 runs (96 to 105 atoms): 25 to 30 s each on one H100."]}